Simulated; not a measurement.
{"material": "amorphous Hf₀.₉La₀.₁O₁.₉₅ on Si", "family": "amorphous insulators on silicon, germanium and other cubic channels", "design": {"channel": "Si", "host": "Hf", "guest": "La", "share": 0.1, "nitrogen": 0}, "what": "one periodic stack of amorphous Hf₀.₉La₀.₁O₁.₉₅ and Si(001), with two interfaces", "formula": "Hf33La4O88Si88", "method": "A stack is periodic, with two abrupt interfaces on Si(001), and has no native oxide, interlayer, hydrogen or fixed charge. The insulator has just enough extra anions to take the electrons of the faces' cut bonds. The insulator was melted and quenched between the faces by the learned potential PET-MAD, with every mass set to 25 u, under restraints that keep the channel whole, its back bonds free of anions, the anions apart and the film unpolarised. Then r²SCAN relaxed it for up to about eight steps at one k-point, with the channel's inner planes held, and lined up the two sides by the potentials at their atoms. The insulator's edges are medians over 6 cells of the glass alone, which PET-MAD quenched and r²SCAN relaxed. They are from PBE0 with 1/ε∞ of exact exchange, in one snapshot of PET-MAD's zero-point and 300 K vibrations. The channel's edges are HSE06's at r²SCAN's lattice, with the valence edge raised as spin–orbit coupling raises r²SCAN's. The code is our DFT code, but for the channel's lattice and spin–orbit shift and the glass's ε∞, which are VASP's.", "check_against_measurements": {"summary": "This method failed its check, against internal photoemission from one group on 12 channels and photoemission from seven groups on silicon. Between channels, a change in the insulator's conduction edge over the channel's valence edge was 0.68 eV off (root mean square), where 0.5 was allowed and predicting no change gives 0.70. A change of insulator was 0.69 eV off for electrons, against 0.64, and 0.87 for holes, against 0.92. Without silica, both were about twice as far off as predicting no change. Against internal photoemission, the conduction edges of insulators other than silica lay 0.5 eV too low on silicon, on average, and 0.5 eV too high on germanium. Barriers for holes were 0.7 eV too high on average, and Al₂O₃'s and HfO₂'s on silicon 0.9 to 2.3 eV too high. Nine of the alloy channels weren't compared, SiGe among them. The channel's gap, which the barrier for electrons subtracts, is unchecked, as are the density, the permittivity and the bonds.", "properties": {}}, "caveats": ["The potential feels no long-range field, and it sets where the ions near the interface end up, and so the interface's dipole. Melting eight pairs again in r²SCAN moved their mean barriers by up to 0.7 eV, and the standard errors leave that out.", "A stack has a gap if r²SCAN gives it over 0.3 eV at its one k-point. The others are averaged in, and the mean is unsound if they are the majority.", "By our own rule, a cell is partly crystallised if its cations' strongest Bragg peak is over half a perfect crystal's. Glassy ones have 0.15 to 0.4 of it, and some lie between.", "The hybrid's gaps of these glasses can miss those of real films by about 2 eV either way. Silica's is 9.9 eV against a measured 8.9 (Afanas'ev and Stesmans, 2000)."], "against_photoemission": "This very pair wasn't compared. In the check's HfO₂ on Si, the insulator's conduction edge over the channel's valence edge is 0.65 eV below the median of 3 series of measurements (whose values span 0.1 eV), and the barrier for holes is 1.12 eV above the median of 6 series of measurements (whose values span 0.6 eV). In the check's Hf₀.₉Si₀.₁O₂ on Si, the insulator's conduction edge over the channel's valence edge is 0.25 eV below one group's measured value, and the barrier for holes is 0.63 eV above one group's measured value. This design may miss by another amount.", "this_stack": {"electron_barrier_ev": 1.242, "hole_barrier_ev": 3.718, "r2scan_gap_at_one_k_point_ev": 1.175}, "mean_of_all_stacks": {"electron_barrier_ev": 1.667, "hole_barrier_ev": 3.292, "percent_with_a_gap": 100.0}, "partly_crystallised": false, "strongest_bragg_peak_of_the_cations": 0.274, "mean_atom_of_the_channel_faces": {"bonds_to_insulator_anions": 2.0, "bonds_to_insulator_cations": 0.0, "bonds_along_the_face": 0.0, "share_with_under_four_bonds": 0.0}, "largest_force_left_ev_angstrom": 0.112, "quench_ps": 13.8, "structure_from_learned_potential": {"lattice_angstrom": [[10.88, 0.0, 0.0], [0.0, 10.88, 0.0], [0.0, 0.0, 30.044]], "sites_fractional": [["Si", 0.0278, 0.0152, 0.4567], ["Si", 0.2363, 0.2272, 0.4537], ["Si", 0.0269, 0.5121, 0.4615], ["Si", 0.2228, 0.7334, 0.4619], ["Si", 0.5313, 0.0137, 0.4425], ["Si", 0.7208, 0.2296, 0.4577], ["Si", 0.5403, 0.5185, 0.4555], ["Si", 0.7357, 0.7316, 0.4436], ["Si", 0.1301, 0.3766, 0.4112], ["Si", 0.3772, 0.1251, 0.4063], ["Si", 0.1262, 0.871, 0.4101], ["Si", 0.3768, 0.625, 0.4163], ["Si", 0.6298, 0.3732, 0.4072], ["Si", 0.8764, 0.1259, 0.4143], ["Si", 0.6322, 0.8717, 0.3986], ["Si", 0.8836, 0.6111, 0.4091], ["Si", 0.9996, 0.2522, 0.3656], ["Si", 0.2501, 0.997, 0.3629], ["Si", 0.999, 0.7476, 0.3638], ["Si", 0.2545, 0.5021, 0.3655], ["Si", 0.4996, 0.253, 0.3619], ["Si", 0.7601, 0.0061, 0.3616], ["Si", 0.4922, 0.746, 0.3626], ["Si", 0.7544, 0.4968, 0.362], ["Si", 0.125, 0.125, 0.3169], ["Si", 0.375, 0.375, 0.3169], ["Si", 0.125, 0.625, 0.3169], ["Si", 0.375, 0.875, 0.3169], ["Si", 0.625, 0.125, 0.3169], ["Si", 0.875, 0.375, 0.3169], ["Si", 0.625, 0.625, 0.3169], ["Si", 0.875, 0.875, 0.3169], ["Si", 0.0, 0.0, 0.2716], ["Si", 0.25, 0.25, 0.2716], ["Si", 0.0, 0.5, 0.2716], ["Si", 0.25, 0.75, 0.2716], ["Si", 0.5, 0.0, 0.2716], ["Si", 0.75, 0.25, 0.2716], ["Si", 0.5, 0.5, 0.2716], ["Si", 0.75, 0.75, 0.2716], ["Si", 0.125, 0.375, 0.2263], ["Si", 0.375, 0.125, 0.2263], ["Si", 0.125, 0.875, 0.2263], ["Si", 0.375, 0.625, 0.2263], ["Si", 0.625, 0.375, 0.2263], ["Si", 0.875, 0.125, 0.2263], ["Si", 0.625, 0.875, 0.2263], ["Si", 0.875, 0.625, 0.2263], ["Si", 0.0, 0.25, 0.1811], ["Si", 0.25, 0.0, 0.1811], ["Si", 0.0, 0.75, 0.1811], ["Si", 0.25, 0.5, 0.1811], ["Si", 0.5, 0.25, 0.1811], ["Si", 0.75, 0.0, 0.1811], ["Si", 0.5, 0.75, 0.1811], ["Si", 0.75, 0.5, 0.1811], ["Si", 0.125, 0.125, 0.1358], ["Si", 0.375, 0.375, 0.1358], ["Si", 0.125, 0.625, 0.1358], ["Si", 0.375, 0.875, 0.1358], ["Si", 0.625, 0.125, 0.1358], ["Si", 0.875, 0.375, 0.1358], ["Si", 0.625, 0.625, 0.1358], ["Si", 0.875, 0.875, 0.1358], ["Si", 0.9994, 0.9997, 0.0894], ["Si", 0.2508, 0.2483, 0.0894], ["Si", 0.9924, 0.5099, 0.0938], ["Si", 0.2532, 0.7484, 0.0911], ["Si", 0.4906, 0.0073, 0.0892], ["Si", 0.7484, 0.251, 0.0908], ["Si", 0.5016, 0.5007, 0.088], ["Si", 0.7457, 0.753, 0.0882], ["Si", 0.1222, 0.3879, 0.0536], ["Si", 0.3638, 0.1238, 0.0375], ["Si", 0.1233, 0.8657, 0.046], ["Si", 0.383, 0.636, 0.0433], ["Si", 0.6243, 0.3693, 0.0424], ["Si", 0.8765, 0.1318, 0.0454], ["Si", 0.6151, 0.8827, 0.0451], ["Si", 0.8725, 0.6238, 0.0435], ["Si", 0.991, 0.2849, 0.0065], ["Si", 0.247, 0.9688, 0.995], ["Si", 0.0266, 0.7169, 0.9991], ["Si", 0.2346, 0.5182, 0.0076], ["Si", 0.5196, 0.227, 0.9939], ["Si", 0.7287, 0.0234, 0.0035], ["Si", 0.479, 0.786, 0.9936], ["Si", 0.7745, 0.473, 0.9996], ["O", 0.4079, 0.7716, 0.5983], ["O", 0.9833, 0.4418, 0.506], ["O", 0.0063, 0.852, 0.7701], ["O", 0.3833, 0.6626, 0.7776], ["O", 0.4929, 0.2413, 0.575], ["Hf", 0.1492, 0.9391, 0.5543], ["O", 0.5694, 0.345, 0.6582], ["O", 0.5836, 0.6326, 0.8337], ["O", 0.9678, 0.4393, 0.6372], ["La", 0.9598, 0.2987, 0.5619], ["Hf", 0.296, 0.5025, 0.7535], ["Hf", 0.0305, 0.6557, 0.7546], ["O", 0.7604, 0.901, 0.6948], ["O", 0.4784, 0.2718, 0.943], ["Hf", 0.4733, 0.1618, 0.8837], ["O", 0.5015, 0.6757, 0.6668], ["La", 0.3424, 0.1526, 0.7622], ["Hf", 0.5098, 0.1762, 0.6443], ["Hf", 0.3902, 0.4401, 0.911], ["O", 0.1312, 0.1232, 0.467], ["O", 0.4993, 0.973, 0.6489], ["La", 0.8625, 0.2959, 0.8617], ["O", 0.1422, 0.5659, 0.8801], ["O", 0.3567, 0.4763, 0.8367], ["O", 0.3337, 0.4793, 0.687], ["O", 0.766, 0.3332, 0.5945], ["O", 0.1287, 0.0731, 0.8571], ["Hf", 0.7723, 0.6388, 0.8097], ["O", 0.3228, 0.0685, 0.9091], ["Hf", 0.1452, 0.1256, 0.6491], ["O", 0.7104, 0.8201, 0.8256], ["O", 0.8733, 0.3116, 0.7175], ["O", 0.2305, 0.3388, 0.7782], ["O", 0.4951, 0.1478, 0.7115], ["O", 0.5976, 0.9853, 0.7772], ["Hf", 0.3006, 0.2119, 0.5651], ["O", 0.2104, 0.7864, 0.7006], ["O", 0.5404, 0.2698, 0.8349], ["O", 0.4755, 0.926, 0.4805], ["O", 0.1302, 0.6129, 0.9874], ["O", 0.9665, 0.7238, 0.6895], ["O", 0.7492, 0.7311, 0.6267], ["Hf", 0.0909, 0.7715, 0.6417], ["O", 0.9509, 0.1313, 0.9122], ["La", 0.8254, 0.838, 0.5505], ["Hf", 0.1596, 0.4115, 0.8414], ["Hf", 0.1334, 0.9361, 0.7287], ["O", 0.2207, 0.9046, 0.6226], ["O", 0.8828, 0.3735, 0.983], ["O", 0.8243, 0.0141, 0.5884], ["O", 0.1751, 0.7974, 0.8652], ["O", 0.0527, 0.3282, 0.8869], ["Hf", 0.5247, 0.496, 0.6889], ["O", 0.8083, 0.8143, 0.4787], ["O", 0.4903, 0.4474, 0.7532], ["O", 0.6228, 0.0607, 0.8844], ["O", 0.4625, 0.864, 0.7246], ["Hf", 0.3761, 0.8375, 0.6613], ["O", 0.0273, 0.9737, 0.6717], ["O", 0.4132, 0.825, 0.841], ["O", 0.2568, 0.8053, 0.5115], ["O", 0.2817, 0.3002, 0.8838], ["Hf", 0.5818, 0.6889, 0.6038], ["O", 0.2521, 0.0469, 0.7], ["O", 0.3315, 0.0197, 0.5513], ["O", 0.9467, 0.8891, 0.8707], ["Hf", 0.5549, 0.4436, 0.8192], ["O", 0.6262, 0.1219, 0.9842], ["Hf", 0.7793, 0.7053, 0.6946], ["Hf", 0.3065, 0.6655, 0.8465], ["O", 0.1003, 0.2411, 0.9738], ["O", 0.8088, 0.6461, 0.8821], ["O", 0.2856, 0.269, 0.5027], ["O", 0.9594, 0.6619, 0.8189], ["O", 0.1861, 0.3412, 0.596], ["O", 0.3278, 0.1693, 0.632], ["O", 0.3047, 0.4463, 0.9682], ["Hf", 0.7, 0.9953, 0.8309], ["O", 0.8611, 0.6016, 0.7486], ["O", 0.2166, 0.9601, 0.7891], ["O", 0.8524, 0.0945, 0.8211], ["O", 0.1466, 0.276, 0.6888], ["O", 0.5843, 0.5194, 0.5862], ["O", 0.7116, 0.5362, 0.9572], ["Hf", 0.0116, 0.9978, 0.8144], ["O", 0.0492, 0.1146, 0.7598], ["O", 0.5246, 0.4421, 0.5015], ["O", 0.1276, 0.1139, 0.5774], ["O", 0.1211, 0.6274, 0.4751], ["Hf", 0.0351, 0.2998, 0.7442], ["O", 0.956, 0.1881, 0.6395], ["Hf", 0.5995, 0.9891, 0.7091], ["O", 0.5686, 0.4557, 0.8917], ["Hf", 0.4268, 0.8667, 0.5382], ["O", 0.109, 0.5001, 0.7217], ["O", 0.396, 0.6228, 0.903], ["O", 0.9916, 0.7664, 0.9482], ["Hf", 0.1533, 0.4479, 0.6511], ["O", 0.6359, 0.6335, 0.4662], ["O", 0.0283, 0.8204, 0.5819], ["Hf", 0.959, 0.9623, 0.9322], ["Hf", 0.5231, 0.7842, 0.7847], ["O", 0.0012, 0.3635, 0.8064], ["O", 0.4037, 0.0764, 0.8289], ["O", 0.7157, 0.5261, 0.6795], ["Hf", 0.1477, 0.1814, 0.9145], ["O", 0.6594, 0.7017, 0.7502], ["O", 0.3607, 0.8759, 0.9792], ["O", 0.1725, 0.5847, 0.7965], ["O", 0.8028, 0.9535, 0.9637], ["Hf", 0.8504, 0.0401, 0.6496], ["Hf", 0.6162, 0.3649, 0.5525], ["Hf", 0.8103, 0.3722, 0.6595], ["O", 0.0123, 0.9612, 0.508], ["Hf", 0.2838, 0.957, 0.855], ["O", 0.7449, 0.2883, 0.5074], ["Hf", 0.633, 0.6273, 0.9074], ["Hf", 0.0085, 0.7008, 0.8809], ["O", 0.6919, 0.1237, 0.6651], ["O", 0.1376, 0.999, 0.9559], ["O", 0.7396, 0.4533, 0.8173], ["O", 0.169, 0.6176, 0.6289], ["O", 0.6221, 0.1162, 0.4663], ["O", 0.6, 0.8051, 0.5515], ["O", 0.5629, 0.7479, 0.9512]]}, "structure_after_r2scan": {"lattice_angstrom": [[10.88, 0.0, 0.0], [0.0, 10.88, 0.0], [0.0, 0.0, 30.044]], "sites_fractional": [["Si", 0.0307, 0.0148, 0.4555], ["Si", 0.2363, 0.2287, 0.4535], ["Si", 0.0283, 0.5142, 0.4597], ["Si", 0.2244, 0.7339, 0.4598], ["Si", 0.5328, 0.0149, 0.4409], ["Si", 0.7242, 0.229, 0.4541], ["Si", 0.541, 0.5168, 0.4531], ["Si", 0.7346, 0.7311, 0.4425], ["Si", 0.1315, 0.3776, 0.4108], ["Si", 0.377, 0.1263, 0.4065], ["Si", 0.1282, 0.8716, 0.409], ["Si", 0.3778, 0.6252, 0.4159], ["Si", 0.6318, 0.3738, 0.4053], ["Si", 0.879, 0.1237, 0.4133], ["Si", 0.6323, 0.8718, 0.3977], ["Si", 0.884, 0.6123, 0.4088], ["Si", 0.0011, 0.2521, 0.365], ["Si", 0.2512, 0.9985, 0.3623], ["Si", 0.9995, 0.748, 0.3632], ["Si", 0.2548, 0.5029, 0.3648], ["Si", 0.4998, 0.2528, 0.3614], ["Si", 0.7602, 0.0057, 0.3608], ["Si", 0.4925, 0.746, 0.362], ["Si", 0.756, 0.4986, 0.3611], ["Si", 0.125, 0.125, 0.3169], ["Si", 0.375, 0.375, 0.3169], ["Si", 0.125, 0.625, 0.3169], ["Si", 0.375, 0.875, 0.3169], ["Si", 0.625, 0.125, 0.3169], ["Si", 0.875, 0.375, 0.3169], ["Si", 0.625, 0.625, 0.3169], ["Si", 0.875, 0.875, 0.3169], ["Si", 0.0, 0.0, 0.2716], ["Si", 0.25, 0.25, 0.2716], ["Si", 0.0, 0.5, 0.2716], ["Si", 0.25, 0.75, 0.2716], ["Si", 0.5, 0.0, 0.2716], ["Si", 0.75, 0.25, 0.2716], ["Si", 0.5, 0.5, 0.2716], ["Si", 0.75, 0.75, 0.2716], ["Si", 0.125, 0.375, 0.2263], ["Si", 0.375, 0.125, 0.2263], ["Si", 0.125, 0.875, 0.2263], ["Si", 0.375, 0.625, 0.2263], ["Si", 0.625, 0.375, 0.2263], ["Si", 0.875, 0.125, 0.2263], ["Si", 0.625, 0.875, 0.2263], ["Si", 0.875, 0.625, 0.2263], ["Si", 0.0, 0.25, 0.1811], ["Si", 0.25, 0.0, 0.1811], ["Si", 0.0, 0.75, 0.1811], ["Si", 0.25, 0.5, 0.1811], ["Si", 0.5, 0.25, 0.1811], ["Si", 0.75, 0.0, 0.1811], ["Si", 0.5, 0.75, 0.1811], ["Si", 0.75, 0.5, 0.1811], ["Si", 0.125, 0.125, 0.1358], ["Si", 0.375, 0.375, 0.1358], ["Si", 0.125, 0.625, 0.1358], ["Si", 0.375, 0.875, 0.1358], ["Si", 0.625, 0.125, 0.1358], ["Si", 0.875, 0.375, 0.1358], ["Si", 0.625, 0.625, 0.1358], ["Si", 0.875, 0.875, 0.1358], ["Si", 0.9975, 0.0002, 0.0894], ["Si", 0.2499, 0.2483, 0.0896], ["Si", 0.9918, 0.5098, 0.0938], ["Si", 0.2512, 0.7496, 0.0913], ["Si", 0.4895, 0.0066, 0.089], ["Si", 0.747, 0.2515, 0.0905], ["Si", 0.5008, 0.5009, 0.0883], ["Si", 0.7447, 0.7534, 0.0882], ["Si", 0.1193, 0.3853, 0.0536], ["Si", 0.3597, 0.1221, 0.0371], ["Si", 0.1183, 0.8644, 0.0458], ["Si", 0.3795, 0.6347, 0.0439], ["Si", 0.6206, 0.3687, 0.0418], ["Si", 0.8735, 0.1301, 0.0447], ["Si", 0.612, 0.8806, 0.0446], ["Si", 0.8695, 0.6229, 0.0433], ["Si", 0.9869, 0.2839, 0.0064], ["Si", 0.2423, 0.9659, 0.9951], ["Si", 0.0245, 0.7132, 0.999], ["Si", 0.2308, 0.5173, 0.0088], ["Si", 0.5164, 0.2231, 0.9943], ["Si", 0.7241, 0.0219, 0.0031], ["Si", 0.4721, 0.7839, 0.9945], ["Si", 0.7719, 0.4714, 0.9998], ["O", 0.411, 0.7584, 0.5936], ["O", 0.9858, 0.4457, 0.5051], ["O", 0.0104, 0.8441, 0.7692], ["O", 0.3767, 0.6506, 0.7758], ["O", 0.4968, 0.2459, 0.5746], ["Hf", 0.1541, 0.9341, 0.5532], ["O", 0.5666, 0.3561, 0.6618], ["O", 0.5776, 0.6239, 0.8339], ["O", 0.9718, 0.4411, 0.6343], ["La", 0.9687, 0.3027, 0.5603], ["Hf", 0.2895, 0.4922, 0.7538], ["Hf", 0.0249, 0.6525, 0.7547], ["O", 0.7538, 0.8965, 0.6968], ["O", 0.4716, 0.265, 0.943], ["Hf", 0.4748, 0.1456, 0.8869], ["O", 0.5045, 0.6666, 0.662], ["La", 0.349, 0.1548, 0.7626], ["Hf", 0.5154, 0.1901, 0.6438], ["Hf", 0.3775, 0.4333, 0.9121], ["O", 0.1295, 0.1264, 0.4666], ["O", 0.4939, 0.963, 0.6466], ["La", 0.852, 0.2815, 0.8605], ["O", 0.1319, 0.5597, 0.8793], ["O", 0.3479, 0.4678, 0.8362], ["O", 0.3381, 0.4832, 0.6889], ["O", 0.7691, 0.3237, 0.5929], ["O", 0.1204, 0.0642, 0.8564], ["Hf", 0.7661, 0.6248, 0.8105], ["O", 0.3162, 0.0608, 0.9083], ["Hf", 0.1479, 0.1312, 0.6481], ["O", 0.7025, 0.8076, 0.8113], ["O", 0.8701, 0.3082, 0.7146], ["O", 0.2179, 0.329, 0.778], ["O", 0.494, 0.1464, 0.7094], ["O", 0.5802, 0.9848, 0.7746], ["Hf", 0.3068, 0.2074, 0.5646], ["O", 0.2107, 0.7894, 0.6984], ["O", 0.5518, 0.2593, 0.8414], ["O", 0.4804, 0.9269, 0.4797], ["O", 0.1288, 0.6109, 0.9864], ["O", 0.9635, 0.719, 0.688], ["O", 0.7529, 0.7329, 0.625], ["Hf", 0.0904, 0.7695, 0.641], ["O", 0.9427, 0.122, 0.9107], ["La", 0.8303, 0.8364, 0.549], ["Hf", 0.1482, 0.4055, 0.841], ["Hf", 0.1342, 0.9371, 0.7275], ["O", 0.2252, 0.8964, 0.6203], ["O", 0.88, 0.3727, 0.9826], ["O", 0.831, 0.0082, 0.5897], ["O", 0.167, 0.7928, 0.8621], ["O", 0.041, 0.3194, 0.8852], ["Hf", 0.5346, 0.5078, 0.6973], ["O", 0.8063, 0.8149, 0.4778], ["O", 0.479, 0.4253, 0.7574], ["O", 0.6105, 0.0275, 0.8823], ["O", 0.4616, 0.8498, 0.7209], ["Hf", 0.3774, 0.8231, 0.6567], ["O", 0.0295, 0.9711, 0.6697], ["O", 0.4051, 0.8188, 0.8361], ["O", 0.2615, 0.806, 0.5092], ["O", 0.269, 0.2971, 0.8846], ["Hf", 0.5889, 0.6824, 0.6002], ["O", 0.2456, 0.0577, 0.7014], ["O", 0.3383, 0.0187, 0.5508], ["O", 0.938, 0.8821, 0.8697], ["Hf", 0.546, 0.4331, 0.8226], ["O", 0.6237, 0.1201, 0.9813], ["Hf", 0.7767, 0.7046, 0.6921], ["Hf", 0.2991, 0.6596, 0.8454], ["O", 0.0916, 0.239, 0.9718], ["O", 0.7982, 0.6464, 0.8805], ["O", 0.2842, 0.269, 0.5031], ["O", 0.9529, 0.6512, 0.8187], ["O", 0.186, 0.3346, 0.5978], ["O", 0.3325, 0.1706, 0.6321], ["O", 0.3007, 0.4416, 0.97], ["Hf", 0.6881, 0.981, 0.8266], ["O", 0.8502, 0.6106, 0.7484], ["O", 0.2148, 0.9639, 0.7878], ["O", 0.8399, 0.0799, 0.8192], ["O", 0.1432, 0.2788, 0.6887], ["O", 0.6152, 0.5227, 0.5758], ["O", 0.7112, 0.5337, 0.9562], ["Hf", 0.0041, 0.9883, 0.8139], ["O", 0.0327, 0.1071, 0.7587], ["O", 0.5244, 0.4339, 0.4979], ["O", 0.1333, 0.1096, 0.5766], ["O", 0.1217, 0.6299, 0.4735], ["Hf", 0.0284, 0.2903, 0.7438], ["O", 0.9575, 0.1872, 0.6386], ["Hf", 0.5894, 0.985, 0.7055], ["O", 0.5565, 0.453, 0.8938], ["Hf", 0.4326, 0.8661, 0.5366], ["O", 0.105, 0.5002, 0.7203], ["O", 0.3824, 0.6171, 0.902], ["O", 0.987, 0.7606, 0.9474], ["Hf", 0.1567, 0.4488, 0.6517], ["O", 0.635, 0.6323, 0.4652], ["O", 0.0329, 0.8147, 0.5801], ["Hf", 0.9522, 0.9551, 0.9325], ["Hf", 0.516, 0.7699, 0.7799], ["O", 0.9903, 0.3602, 0.8045], ["O", 0.3975, 0.079, 0.8302], ["O", 0.7226, 0.5265, 0.6751], ["Hf", 0.14, 0.1741, 0.914], ["O", 0.6251, 0.6546, 0.742], ["O", 0.3549, 0.873, 0.9783], ["O", 0.1656, 0.5792, 0.796], ["O", 0.7962, 0.9493, 0.9632], ["Hf", 0.8524, 0.0406, 0.6499], ["Hf", 0.6244, 0.3604, 0.5474], ["Hf", 0.8149, 0.3738, 0.656], ["O", 0.018, 0.9578, 0.5067], ["Hf", 0.2788, 0.9529, 0.853], ["O", 0.7532, 0.2873, 0.5038], ["Hf", 0.6241, 0.6222, 0.9084], ["Hf", 0.0016, 0.6963, 0.8804], ["O", 0.687, 0.118, 0.6618], ["O", 0.1319, 0.9954, 0.9557], ["O", 0.7312, 0.4417, 0.8176], ["O", 0.1742, 0.618, 0.6291], ["O", 0.6227, 0.119, 0.4643], ["O", 0.6065, 0.8081, 0.5512], ["O", 0.5516, 0.7417, 0.9511]]}, "definitions": "The barrier for holes is the channel's valence edge less the insulator's, and that for electrons is the insulator's conduction edge less the channel's. By our own rule, the glass's valence edge passes over one filled level for every 20 anions, which in oxides usually puts it 0.2 to 0.7 eV under the highest, and with nitrogen can put it further. Its conduction edge passes over up to as many empty levels that are spread over fewer than ten atoms.", "run_times": ["r²SCAN and HSE06 on the channel's crystal in our DFT code (8 atoms): 26 s on 16 vCPUs (Intel Xeon).", "melt, quench and vibrations of the glass with PET-MAD, 6 runs (106 atoms): 1,339 to 1,938 s each on 4 vCPUs (AMD EPYC).", "r²SCAN relaxation of the glass in our DFT code, 6 runs (106 atoms): 173 to 441 s each on 16 vCPUs (AMD EPYC, Intel Xeon).", "levels of the glass in our DFT code, once with HSE06 and twice with dielectric-dependent PBE0, 6 runs (106 atoms): 516 to 2,639 s each on 16 vCPUs (AMD EPYC, Intel Xeon).", "melt and quench of the insulator on the channel with PET-MAD, 10 runs (213 atoms): 608 to 1,658 s each on 16 vCPUs (AMD EPYC, Intel Xeon).", "r²SCAN relaxation of the stack in our DFT code, 10 runs (213 atoms): 136 to 218 s each on 16 vCPUs (AMD EPYC)."]}